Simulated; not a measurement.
{"formula": "Cs2ZnAt4", "space_group": "P2_1/m", "property": "point defect", "of": {"defect": "At vacancy", "site": ["At", "4f", 0.4526, 0.5102, 0.7096]}, "method": {"name": "DD-RSH-CAM supercell at one k-point, with the atoms held where r²SCAN+rVV10 left them after a search in PBEsol, and corrected for its size", "program": "VASP 6.6.1, with our DFT code for the band gap and the permittivities, and pydefect 0.10.1 for the correction", "known_error": "Seven anion vacancies' levels were 0.2 eV from measured ones on average."}, "notes": ["Only the nearest neighbours are listed, so longer bonds may be left out.", "The remaining notes are on the crystal's structure and ground state.", "Nearly all the compounds of At from which the hull is built are copies of like elements' compounds, so a missing competing phase is likelier than usual.", "Spin–orbit coupling, left out unless a result names it, is strong in At. In our r²SCAN tests it raised four astatides' formation energies by 0.2 eV per At atom, lowered KAtF₄'s by as much, and narrowed the astatides' gaps by up to 0.9 eV.", "The gap in r²SCAN+rVV10 is typically 20 to 30% too narrow, by our tests.", "With spin–orbit coupling a gap in r²SCAN+rVV10 is usually too narrow, so it needn't be nearer the real one than the gap without."], "structure": {"cell": {"a": 7.797, "b": 8.321, "c": 11.068, "beta": 110.07}, "sites": [["Cs", "2e", 0.1775, 0.25, 0.4], ["Cs", "2e", 0.3034, 0.25, 0.9668], ["Zn", "2e", 0.6705, 0.25, 0.7737], ["At", "2e", 0.8431, 0.25, 0.036], ["At", "2e", 0.9074, 0.25, 0.6446], ["At", "4f", 0.4526, 0.5102, 0.7096]], "relaxed_in": "r²SCAN+rVV10", "starting_structure": "a guess, made by putting other elements into another crystal's structure, with its cell estimated from like compounds, by learned potentials and a fit to DFT's volumes"}, "values": {"host_band_gap_eV": 4.24, "stable_charges": [1, -1], "further_charges_may_be_stable": true, "transition_levels": [{"charges": "+1/-1", "above_valence_band_eV": 3.03, "below_conduction_band_eV": 1.21}]}, "ground_state": {"method": "r²SCAN+rVV10", "program": "our DFT code", "energy_above_hull_meV_per_atom": 0, "magnetic_order": "none"}, "notes_on_the_results": {"notes": ["Charges from +1 to −1 were calculated, in a supercell of 56 atoms whose images lie 13.9 Å apart. There, at one mean-value k-point, away from Γ, VASP relaxed eight defect structures with PBEsol, and then, with r²SCAN+rVV10, the best at each charge that the defect held. A relaxation stops, often at its first step in the second functional, once it is predicted to gain under 4 meV more in the first or 8 meV in the second, and that gain is counted. One that runs out of steps may have up to 50 meV left. The size correction (after Kumagai and Oba) uses a static permittivity taken as 5.8 to 8.8 by axis. In our DFT code's perturbation theory with r²SCAN a polar vibration is too near zero in frequency to fix the permittivity, and that vibration is taken as real and very soft. Of three sites it is on the one that is lowest at a charge of +1, by 0.11 and 0.14 eV in PBEsol. Its other charges were started only there, and on another site its levels may differ.", "VASP then ran DD-RSH-CAM on three of the defect's structures and on the perfect cell, with the atoms held. Those are the states that were stable in r²SCAN or might become so, and the hybrid hasn't tested any other charge. The valence-band top is the perfect cell's highest level, moved by r²SCAN's step from its k-point to the true top, and the gap of 4.2 eV is DD-RSH-CAM's by our DFT code. These values leave out spin–orbit coupling, which narrows the ground state's gap by 0.69 eV. DD-RSH-CAM's share of exact exchange falls from 100% at short range to 26% at long range, which is the inverse of the crystal's electronic permittivity, and is half way between at 0.4 Å.", "As the Fermi level rises through the gap, the defect's charge goes from +1 to −1. (+1/−1) lies 3.03 eV above the valence-band top and 1.21 eV below the conduction-band bottom. It takes more than one electron at once, but there the charge 0 lies 0.03 eV higher, so near that a negative U isn't shown.", "Counting from the valence-band top, the study from r²SCAN+rVV10's energies, in HSE06's gap of 3.1 eV, has (+1/0) at 2.16 eV; (0/−1) at 2.17 eV. That puts (+1/0) 0.90 eV and (0/−1) 0.89 eV below HSE06's conduction-band bottom.", "At a charge of +1, its nearest Zn (at first 2.69 Å away) moves about 0.7 Å outwards. At a charge of −1, one Zn atom nearby moves 1.3 Å towards the site, and then has 3 At at 3.32 to 3.54 Å and 4 Cs at 3.88 to 4.04 Å."]}, "run_times": {"this_property": ["Our DFT code, r²SCAN DFPT permittivity and Born charges with their ground state (14 atoms, 24 k-points, 288-point k-mesh for the field's response in a reduced basis): 20 min on 16 vCPUs (Intel Xeon).", "Our DFT code, RPA@r²SCAN dielectric matrix at one q-point with its ground state (14 atoms, 1 k-point, 2,813 empty bands, 100 eV screening cutoff): 2.2 min on 16 vCPUs (Intel Xeon).", "Our DFT code, DD-RSH-CAM single point (14 atoms, 18 k-points): 2.9 min on 32 vCPUs (Intel Xeon).", "Our DFT code, r²SCAN single point (14 atoms, 18 k-points): 39 s on 4 vCPUs (Intel Xeon).", "Our DFT code, r²SCAN single point (14 atoms, 60 k-points): 10 s on 16 vCPUs (AMD EPYC).", "Our DFT code, r²SCAN single point with band energies (14 atoms, 18 k-points, bands at 68 k-points): 64 s on 16 vCPUs (Intel Xeon).", "Our DFT code, r²SCAN single point with band energies, 2 runs (14 atoms): 55 s (18 k-points, bands at 5 k-points) and 60 s (30 k-points, bands at 4 k-points) on 4 vCPUs (Intel Xeon).", "Our DFT code, HSE06 single point (14 atoms, 18 k-points): 3.7 min on 32 vCPUs (Intel Xeon).", "Our DFT code, r²SCAN DFPT Γ-point phonons, permittivity and Born charges with their ground state (14 atoms, 24 k-points, 288-point k-mesh for the field's response in a reduced basis): 46 min on 16 vCPUs (Intel Xeon).", "pydefect, finite-size charge corrections, 9 runs: 2 s each on 4 vCPUs (Intel Xeon), summing to 18 s.", "Its runs, timed or not, include those on the perfect crystal, and the semilocal search for the defect's structures."]}}